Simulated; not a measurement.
{"formula": "Sr3Fe2IrO9", "space_group": "P-3m1", "property": "Bader charges", "method": {"name": "r²SCAN+U (U = 2.5 eV on Fe), with Bader's analysis of the density", "program": "our DFT code", "known_error": "In our tests on over 100 crystals, our DFT code's and VASP's mean charges of an element differed by 0.01 e in the median, and by about 0.3 e at most, in perchlorates, where our DFT code's match a calculation with all the electrons."}, "notes": ["Sites are numbered by element in the order of the structure's list, and are given only where an element's atoms differ by 0.05 e or more.", "A Bader charge is not an oxidation state: in a salt it's usually smaller, and in an alloy it also counts how the atoms share the space.", "Our own script averages the atoms' charges, and gives any maximum of the density on a bond between two like atoms of a non-metal or metalloid to those atoms.", "The values leave out spin–orbit coupling.", "The remaining notes are on the crystal's structure and ground state.", "The magnetic orders were compared without spin–orbit coupling, which is strong on Ir, and can change which is lowest.", "r²SCAN+U can choose the wrong magnetic order, or give one to a crystal that really has none."], "caution": "The crystal's structure or ground state is in some doubt; see the notes after the results.", "structure": {"cell": {"a": 5.574, "c": 6.841}, "sites": [["Sr", "1a", 0, 0, 0], ["Sr", "2d", "1/3", "2/3", 0.3279], ["Fe", "2d", "1/3", "2/3", 0.8506], ["Ir", "1b", 0, 0, 0.5], ["O", "3e", 0.5, 0, 0], ["O", "6i", 0.1634, 0.8366, 0.6612]], "relaxed_in": "r²SCAN+U (U = 2.5 eV on Fe)", "starting_structure": "a calculated one from the Alexandria database"}, "values": {"mean_charges_e": {"Sr": 1.65, "Fe": 1.91, "Ir": 2.25, "O": -1.22}, "charges_of_unlike_sites_e": {"O1": -1.32, "O2": -1.18}, "mean_basin_volumes_Å3": {"Sr": 15.9, "Fe": 7.2, "Ir": 10.2, "O": 12.4}}, "ground_state": {"method": "r²SCAN+U", "program": "our DFT code", "energy_above_hull_meV_per_atom": 0, "magnetic_order": "antiferromagnetic"}, "notes_on_the_results": {"notes": ["The remaining notes are on the crystal's structure and ground state.", "The crystal has moments on Ir, which has no U, and in our tests on such compounds the gap in r²SCAN+U was typically a third of HSE06's."]}, "run_times": {"this_property": ["Our DFT code, r²SCAN+U single point with Bader charges (30 atoms, 144 k-points, spin-polarised): 30 s on 16 vCPUs (AMD EPYC)."]}}